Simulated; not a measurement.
{"material": "amorphous SiO₂/largely crystalline HfO₂ with an oxide layer of 75% Gd and 25% Mg", "family": "dipole layers between amorphous silica and largely crystalline hafnia", "design": {"dopant": "Gd", "codopant": "Mg", "share": 25}, "added_cations_1e14_per_cm2": {"Gd": 5.44, "Mg": 1.81}, "method": "Learned potentials made this structure. NEP89 quenched the two films, and PET-MAD relaxed them, and then, with every mass set to 25 u, melted the middle of the stack at 5000 K, held it at 3200 K for 4.5 ps, cooled it to 1400 K in 9 ps and then to 100 K, and relaxed it. r²SCAN in VASP at 420 eV (PAW, Γ point, dipole correction) then relaxed it for up to 12 steps, towards 0.12 eV/Å. Atoms tagged 0 stayed where the potentials put them, and those tagged 2 moved as one body. A threshold shift is the vacuum step of a blank, which is the same stack with a layer of HfO₂, less this stack's. The learned potential is poor for open 4f shells, so it melted Y in place of Gd, and only the DFT relaxation tells the two apart. There Gd is trivalent, with its 4f electrons held in the core, so their levels are left out of the gap. Our DFT code has no PAW file of Eu, Gd or Yb with 4f in the core, so VASP calculated these cells. The undoped ones are our DFT code's.", "check_against_measurements": "This method missed its check: for six elements, differences between mean shifts were 0.32 V off, where 0.25 was allowed and predicting no change gives 0.44. That supports a large change's direction, and not its size. The other quantities are unchecked. Measured with Gd alone, in other stacks: about −0.35 V from a cap of unknown dose, though +0.11 V without the gate's silicon overlayer (Caraveo-Frescas et al., Applied Physics Letters, 2012).", "limits": "There is no silicon channel, gate metal or fixed charge, and the layer was put at the interface by hand. The potentials have no explicit long-range electrostatics. PET-MAD's energies favour large dipoles more than r²SCAN's do, so it probably exaggerates differences between layers. The slab's free faces can set its gap. The melt's height is fixed by an assumed volume for each oxide, which the added thickness mostly repeats.", "note": "This is one small glass. Its step scatters from glass to glass by 0.6 to 1.2 V, depending on the layer, so only the mean of many is a prediction. A state's shares are of its weight inside VASP's PAW spheres, and another division would give other shares.", "zero_of_the_shifts": "The blank only adds HfO₂ to HfO₂, which should shift nothing, yet its vacuum step lies 0.26 ± 0.05 V from that of the stack with no layer, for an unknown cause. So the zero of these shifts is unsure by about that much, and those from the blank were mostly more negative than the measured ones.", "threshold_shift_of_all_cells_V": {"mean": -0.456, "standard_error": 0.075, "cells": 126, "mean_from_the_stack_with_no_layer": -0.186}, "r2SCAN": {"vacuum_step_hafnia_less_silica_eV": -0.181, "slab_gap_eV": 4.391, "highest_filled_state_shares": {"O": 0.95, "Si": 0.0, "Hf": 0.05, "Gd": 0.0, "Mg": 0.0}, "lowest_empty_state_shares": {"O": 0.43, "Si": 0.23, "Hf": 0.19, "Gd": 0.13, "Mg": 0.01}, "threshold_shift_V": -0.735, "largest_force_left_eV_per_angstrom": 0.204, "dopants": {"Gd": {"effective_coordination_number": 5.85, "oxygen_bond_angstrom": 2.32, "share_of_its_oxygens_on_Si": 0.54, "share_of_its_oxygens_on_Hf": 0.54}, "Mg": {"effective_coordination_number": 4.26, "oxygen_bond_angstrom": 2.044, "share_of_its_oxygens_on_Si": 0.71, "share_of_its_oxygens_on_Hf": 0.29}}, "Si_O_Si_bridges": 40, "oxygens_on_one_Si": 16, "O_O_bonds": 0}, "structure_from_the_learned_potentials": {"cell_angstrom": [10.5, 10.5, 29.0], "elements": "O O O O O O O O O O Si O O Si O Si O Si Si Si O O Si O Si Si O O O O O O O O O Si Si Si Si O O O O Si Si Si Si O O O O O O Si O Si Si Si O Si Si O O O Si O O O O O O O O O Hf O O Hf O O O O Hf Hf O Hf Hf O O O O O O O Hf Hf Hf O O O Hf O O O O Hf O O O O O Hf Hf O O O O Hf O O O Hf Hf O O Hf Hf O O O Hf O Hf O O Hf Hf O Hf O Hf O O O O Gd Gd Gd Mg O Gd O O Mg O O O O Gd O Gd O O", "tags": "1111110101100110011011001100011111101000000011001010110101000101010000002122121222221111211211111221122111122212122222112121221122222111112122111111111111111111111", "positions_angstrom": [[4.089, 1.311, 13.047], [5.637, 7.178, 15.509], [10.028, 8.204, 12.731], [1.278, 0.683, 10.182], [9.987, 4.749, 10.973], [8.843, 2.934, 12.575], [4.453, 9.65, 6.792], [9.493, 9.822, 10.78], [8.537, 1.467, 6.343], [8.82, 7.091, 10.621], [3.994, 4.245, 11.441], [7.376, 3.233, 5.03], [0.946, 4.693, 7.032], [4.471, 10.062, 16.734], [5.658, 0.41, 10.742], [6.876, 3.673, 8.954], [5.668, 2.308, 6.555], [5.384, 0.549, 12.413], [1.716, 2.31, 10.41], [7.638, 4.477, 6.071], [7.594, 4.638, 10.055], [7.014, 2.143, 9.539], [7.037, 1.801, 5.816], [3.736, 7.984, 8.851], [10.194, 3.788, 12.294], [10.467, 10.327, 9.583], [4.227, 7.091, 6.444], [0.634, 2.072, 6.624], [2.06, 8.692, 6.925], [8.868, 9.927, 14.448], [5.489, 3.721, 11.8], [3.353, 4.504, 12.933], [7.496, 8.767, 12.018], [0.838, 2.723, 11.724], [3.184, 2.962, 10.749], [10.15, 5.696, 7.056], [5.978, 8.22, 12.091], [1.544, 3.213, 7.361], [5.978, 0.838, 9.202], [6.539, 0.26, 5.438], [0.088, 8.867, 8.758], [5.784, 6.479, 8.421], [7.687, 3.846, 7.569], [4.573, 2.698, 7.681], [6.457, 6.434, 14.294], [4.712, 6.883, 9.613], [0.469, 8.68, 7.176], [9.09, 5.178, 5.931], [4.055, 5.605, 10.424], [5.279, 3.87, 8.596], [5.211, 9.466, 12.803], [10.352, 9.984, 6.4], [1.062, 9.627, 14.403], [8.984, 8.44, 11.519], [9.738, 0.863, 8.53], [10.118, 8.908, 14.203], [5.798, 6.813, 6.814], [8.994, 5.593, 10.058], [4.536, 1.378, 8.637], [9.944, 0.983, 6.93], [3.575, 8.362, 7.262], [5.496, 7.864, 10.609], [6.461, 5.6, 5.984], [0.139, 4.726, 13.528], [6.073, 9.755, 6.655], [6.674, 1.397, 12.992], [9.519, 5.755, 8.549], [6.605, 8.215, 6.503], [3.15, 3.108, 7.021], [6.627, 10.364, 8.071], [1.504, 2.949, 8.949], [10.481, 7.232, 6.659], [4.706, 1.3, 22.152], [2.215, 2.764, 18.655], [1.203, 8.021, 23.542], [1.201, 9.275, 21.959], [10.392, 2.755, 19.578], [6.452, 5.436, 22.441], [7.688, 1.853, 19.109], [1.206, 6.549, 22.154], [6.452, 4.062, 23.912], [8.2, 9.277, 21.959], [9.953, 5.438, 22.442], [4.705, 2.769, 23.543], [5.206, 3.19, 18.644], [1.41, 7.972, 20.025], [1.218, 4.491, 19.609], [9.894, 5.131, 20.391], [8.203, 6.552, 22.152], [5.858, 10.216, 15.938], [1.241, 9.339, 18.641], [1.206, 4.024, 21.962], [6.291, 10.195, 20.287], [3.419, 5.032, 18.025], [6.726, 1.462, 17.359], [1.093, 1.035, 19.222], [3.718, 3.191, 17.176], [2.955, 1.622, 23.969], [2.953, 4.063, 23.92], [2.45, 2.785, 15.533], [8.533, 3.521, 19.881], [9.948, 1.623, 23.969], [2.955, 6.873, 23.97], [6.708, 5.118, 20.338], [2.888, 0.276, 20.265], [7.621, 6.369, 18.81], [1.077, 6.409, 18.928], [6.452, 9.313, 23.917], [8.204, 1.305, 22.143], [4.703, 6.552, 22.15], [3.111, 10.382, 15.929], [9.951, 0.187, 22.443], [4.793, 4.795, 19.647], [6.452, 6.87, 23.969], [9.953, 6.873, 23.968], [4.709, 9.276, 21.957], [4.7, 4.024, 21.961], [2.953, 0.187, 22.442], [5.59, 6.375, 18.46], [4.154, 4.757, 15.675], [1.202, 1.3, 22.159], [4.395, 9.616, 19.717], [4.705, 8.021, 23.541], [8.463, 8.011, 19.53], [2.953, 9.314, 23.911], [8.203, 2.771, 23.538], [10.231, 2.414, 16.261], [7.758, 10.139, 17.706], [8.203, 4.029, 21.956], [6.458, 1.62, 23.966], [8.202, 8.021, 23.543], [9.952, 4.064, 23.913], [6.455, 0.184, 22.441], [0.183, 4.37, 16.245], [2.461, 6.886, 15.917], [4.223, 6.516, 16.814], [8.188, 9.942, 19.652], [8.354, 4.575, 18.236], [1.203, 2.773, 23.546], [2.936, 5.116, 20.449], [2.954, 5.435, 22.446], [9.948, 9.314, 23.914], [9.985, 0.168, 20.285], [3.316, 7.966, 20.048], [7.89, 7.174, 14.3], [5.134, 3.375, 14.143], [7.537, 8.787, 15.89], [2.175, 1.03, 14.24], [8.571, 1.371, 13.956], [4.14, 8.635, 17.525], [9.077, 5.733, 15.539], [0.049, 1.783, 14.48], [5.309, 2.369, 16.135], [7.182, 2.819, 11.633], [6.792, 4.867, 14.506], [8.028, 6.94, 16.982], [10.164, 7.826, 15.456], [5.719, 6.842, 12.903], [1.54, 8.769, 16.487], [0.516, 0.961, 17.344], [1.991, 4.898, 14.774], [8.237, 2.05, 16.061], [4.746, 0.485, 18.079]]}, "structure_after_r2SCAN": {"cell_angstrom": [10.5, 10.5, 29.0], "elements": "O O O O O O O O O O Si O O Si O Si O Si Si Si O O Si O Si Si O O O O O O O O O Si Si Si Si O O O O Si Si Si Si O O O O O O Si O Si Si Si O Si Si O O O Si O O O O O O O O O Hf O O Hf O O O O Hf Hf O Hf Hf O O O O O O O Hf Hf Hf O O O Hf O O O O Hf O O O O O Hf Hf O O O O Hf O O O Hf Hf O O Hf Hf O O O Hf O Hf O O Hf Hf O Hf O Hf O O O O Gd Gd Gd Mg O Gd O O Mg O O O O Gd O Gd O O", "tags": "1111110101100110011011001100011111101000000011001010110101000101010000002122121222221111211211111221122111122212122222112121221122222111112122111111111111111111111", "positions_angstrom": [[4.187, 1.198, 12.844], [5.912, 6.897, 15.278], [10.193, 8.041, 12.51], [1.293, 0.666, 10.163], [10.007, 4.777, 11.016], [8.98, 2.789, 12.507], [4.453, 9.65, 6.792], [9.484, 9.823, 10.763], [8.537, 1.467, 6.343], [8.771, 7.089, 10.53], [4.092, 4.188, 11.299], [7.376, 3.233, 5.03], [0.946, 4.693, 7.032], [4.766, 9.816, 16.432], [5.726, 0.274, 10.682], [6.876, 3.673, 8.954], [5.668, 2.308, 6.555], [5.496, 0.398, 12.334], [1.787, 2.28, 10.377], [7.638, 4.477, 6.071], [7.642, 4.604, 10.046], [7.021, 2.129, 9.507], [7.037, 1.801, 5.816], [3.736, 7.984, 8.851], [10.268, 3.741, 12.273], [10.467, 10.324, 9.582], [4.227, 7.091, 6.444], [0.634, 2.072, 6.624], [2.06, 8.692, 6.925], [9.147, 9.794, 14.206], [5.591, 3.632, 11.572], [3.468, 4.427, 12.781], [7.564, 8.711, 12.047], [0.959, 2.752, 11.69], [3.271, 2.904, 10.627], [10.15, 5.696, 7.056], [6.063, 8.109, 12.055], [1.544, 3.213, 7.361], [5.978, 0.838, 9.202], [6.539, 0.26, 5.438], [0.088, 8.867, 8.758], [5.784, 6.479, 8.421], [7.687, 3.846, 7.569], [4.573, 2.698, 7.681], [6.719, 6.131, 14.06], [4.718, 6.887, 9.6], [0.469, 8.68, 7.176], [9.09, 5.178, 5.931], [4.069, 5.587, 10.352], [5.279, 3.87, 8.596], [5.278, 9.333, 12.78], [10.352, 9.984, 6.4], [1.311, 9.358, 14.145], [9.021, 8.396, 11.456], [9.738, 0.863, 8.53], [10.347, 8.71, 13.989], [5.798, 6.813, 6.814], [9.008, 5.577, 10.059], [4.536, 1.378, 8.637], [9.944, 0.983, 6.93], [3.575, 8.362, 7.262], [5.528, 7.859, 10.573], [6.461, 5.6, 5.984], [0.192, 4.6, 13.576], [6.073, 9.755, 6.655], [6.772, 1.282, 12.884], [9.519, 5.755, 8.549], [6.605, 8.215, 6.503], [3.15, 3.108, 7.021], [6.627, 10.364, 8.071], [1.504, 2.949, 8.949], [10.481, 7.232, 6.659], [5.05, 0.887, 21.738], [2.597, 2.325, 18.261], [1.548, 7.608, 23.127], [1.545, 8.862, 21.544], [10.647, 2.462, 18.687], [6.797, 5.024, 22.027], [7.996, 1.586, 18.859], [1.55, 6.137, 21.74], [6.796, 3.649, 23.497], [8.544, 8.864, 21.544], [10.297, 5.025, 22.027], [5.05, 2.356, 23.129], [5.565, 2.924, 18.311], [1.804, 7.547, 19.727], [1.557, 4.24, 18.768], [10.336, 4.723, 19.924], [8.547, 6.14, 21.737], [6.126, 9.99, 15.609], [1.574, 9.031, 18.47], [1.551, 3.611, 21.547], [6.621, 9.864, 19.901], [3.596, 4.678, 17.722], [6.973, 1.235, 17.15], [1.466, 0.629, 18.882], [4.06, 2.865, 16.887], [3.299, 1.209, 23.555], [3.297, 3.65, 23.506], [2.968, 2.591, 15.175], [8.88, 3.271, 19.443], [10.293, 1.21, 23.554], [3.3, 6.46, 23.555], [7.036, 4.732, 19.948], [3.256, -0.089, 19.895], [7.834, 6.099, 18.496], [1.376, 6.215, 18.378], [6.797, 8.9, 23.503], [8.548, 0.892, 21.729], [5.048, 6.139, 21.736], [3.37, 10.097, 15.689], [10.295, -0.226, 22.028], [5.051, 4.467, 19.355], [6.796, 6.458, 23.554], [10.298, 6.46, 23.553], [5.054, 8.863, 21.542], [5.045, 3.612, 21.546], [3.297, -0.226, 22.027], [5.798, 6.063, 18.223], [4.5, 4.559, 15.486], [1.547, 0.887, 21.744], [4.751, 9.26, 19.334], [5.049, 7.608, 23.127], [8.704, 7.738, 19.133], [3.298, 8.901, 23.496], [8.548, 2.358, 23.123], [10.47, 2.149, 16.398], [8.058, 9.926, 17.384], [8.548, 3.616, 21.541], [6.802, 1.207, 23.552], [8.547, 7.609, 23.128], [10.296, 3.652, 23.499], [6.8, -0.228, 22.027], [0.676, 4.078, 16.418], [2.762, 6.668, 15.709], [4.51, 6.26, 16.57], [8.514, 9.668, 19.289], [8.609, 4.345, 17.8], [1.548, 2.36, 23.132], [3.138, 4.772, 20.026], [3.298, 5.022, 22.032], [10.293, 8.901, 23.5], [10.306, -0.08, 19.899], [3.688, 7.584, 19.672], [8.185, 6.803, 14.045], [5.232, 3.11, 13.917], [7.799, 8.554, 15.57], [2.319, 0.807, 14.061], [8.85, 1.28, 13.934], [4.553, 8.392, 17.278], [9.265, 5.331, 15.441], [0.302, 1.745, 14.51], [5.647, 2.101, 15.863], [7.301, 2.731, 11.588], [7.014, 4.555, 14.233], [8.168, 6.694, 16.704], [10.328, 7.65, 15.261], [5.919, 6.646, 12.733], [1.725, 8.525, 16.29], [0.899, 0.484, 16.986], [2.231, 4.703, 14.666], [8.518, 1.889, 15.947], [5.043, 0.252, 17.778]]}, "run_times": ["melt and quench of 2 cells with the learned potential PET-MAD, 64 runs (163 atoms): 2,871 to 4,697 s each on 4 vCPUs (AMD EPYC).", "r²SCAN relaxation in VASP, 126 runs (163 atoms): 988 to 4,144 s each on 16 vCPUs (AMD EPYC, Intel Xeon).", "HSE06 single point in VASP, 4 runs (163 atoms): 1,244 to 1,640 s each on 16 vCPUs (AMD EPYC, Intel Xeon)."]}